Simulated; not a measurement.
{"reaction": "W(CO)3 → W(CO)2 + CO", "what": "Loss of CO from tricarbonyltungsten as a neutral molecule, in the gas", "ligands": {"CO": "carbonyl"}, "about": "Each species is calculated as one uncharged molecule in vacuum, in its lowest form found, whatever its form in a real solid, liquid or vapour. Molecules are chosen to fill series, and some have never been made.", "series": ["Loss of CO from M(CO)3 as a neutral molecule, in the gas", "Loss of CO from W(CO)ₙ as a neutral molecule, in the gas"], "method": {"program": "The DFT code, in Gaussian basis sets, with all electrons and scalar relativity (X2C).", "structures": "Shapes, conformers and spins were searched with the learned potential OrbMol-v2. The lowest few of each spin were then relaxed in PBE0-D3(BJ), which also gave the harmonic vibrations. That used x2c-TZVPPall on C and H, and the energies' basis on other atoms.", "energies": "Single points on those structures, each with a search for lower electronic states, in x2c-TZVPPall (quadruple zeta from K on) with added diffuse functions, and with no counterpoise correction. Open shells are unrestricted, and so is a singlet where that lowers it. Each species has the spin that is lowest in ωB97M-V, which is the main method. ωB97M(2) is a double hybrid. Its second-order term can fail badly for a partly filled d shell, above all in the first row.", "CCSD(T)": "On restricted Hartree–Fock orbitals, in x2c-TZVPPall, plus MP2's change on going to x2c-QZVPPall with added diffuse functions. Hf to Hg instead have cc-pwCVTZ-PP and cc-pwCVQZ-PP, with core potentials. The valence is correlated, with any shells just under it, and the rest is frozen. It isn't extrapolated to a complete basis.", "thermal_terms": "An ideal gas at 1 bar, of rigid rotors with PBE0-D3(BJ)'s unscaled harmonic vibrations. The entropy of modes under about 100 cm⁻¹ is damped by Grimme's formula. Only one conformer counts, so entropies and free energies of floppy molecules are rough. All the methods share these terms, and the spin–orbit shift.", "charges_and_bond_orders": "Intrinsic charges and spin populations come from the DFT code's own form of intrinsic atomic orbitals, and bond orders are Wiberg–Mayer indices in similar orbitals.", "spin_orbit_coupling": "Its shift is that of self-consistent two-component PBE0, in a triple-zeta basis with spin–orbit core potentials on heavy atoms. A light degenerate radical has its first-order lowering instead, and a free F, Cl or Br atom has its hydride's shift plus that lowering (an atom's from the DFT code's built-in PBE atom)."}, "check_against_measurements": "On 25 measured binding enthalpies of neutral ligands (mostly CO on transition metals, and amines and ethers on group 13), ωB97M-V is off by a mean of 13 kJ/mol (12%), and misses the marks that were set beforehand. Its changes between like molecules are 52% off, and 23 of the 27 clear ones have the right sign. The other methods' mean errors are PBE0-D3(BJ) 14% (a miss), r²SCAN-D4 17% (a miss), ωB97M(2) 27% (a miss), CCSD(T) 9.9% on 18. CCSD(T)'s leaves out 2 cases with a free Cu atom or opposed spins, withheld by a rule made after this check showed that such values can be far off.", "check_of_the_search": "Of 139 random reactions that were searched again, with 2.5 times the effort and other random starts, 0 of 263 species and 2 of 32 saddles came out over 4 kJ/mol lower. The largest fall in a barrier was 41 kJ/mol (13%). The reaction enthalpies moved by a mean of 0.1 kJ/mol (0.04%). That leaves out 1 whose repeat hadn't ended.", "products_less_reactants": {"enthalpy_at_298_K_kJ_per_mol": {"ωB97M-V": 245.5, "PBE0-D3(BJ)": 283.1, "r²SCAN-D4": 290.9, "ωB97M(2)": 273.1, "CCSD(T)": 263.8}, "agreement": "The 5 values agree on its sign. They span 45 kJ/mol, or 19% of ωB97M-V's.", "its_parts_kJ_per_mol": {"ωB97M-V electronic energy": 255.0, "spin–orbit shift": -1.9, "PBE0-D3(BJ) zero-point energy": -11.2, "heating to 298 K": 3.5}, "PBE0-D3(BJ)_entropy_at_298_K_J_per_mol_K": 170, "ωB97M-V_Gibbs_energy_at_1_bar_kJ_per_mol": {"298 K": 195, "500 K": 159, "700 K": 124}, "D3(BJ)_dispersion's_part_of_PBE0's_value_kJ_per_mol": 7.1}, "the_broken_bond_in_PBE0-D3(BJ)": {"ligand": "CO", "distances_Å": {"W–C": 1.894}, "bond_order": 1.44, "relaxed_force_constant_N_per_m": 423, "ligand's_intrinsic_charge_e": -0.08, "ligand's_Bader_charge_e": -0.4, "electronic_energy_to_part_the_unrelaxed_fragments_kJ_per_mol": 309, "their_relaxation_afterwards_kJ_per_mol": {"the rest": -11, "the ligand": -6}}, "ceilings_on_the_rate": {"method": "A rough ceiling, as no path was searched: the equilibrium constant, times the rate at which the two products would rejoin if every collision of hard spheres 5 Å across did so, and at most kT/h. A barrier to rejoining, a change of spin or the need to line up makes the real rate lower, perhaps by powers of ten. It's the forward rate alone, in the high-pressure limit, so a small molecule at a reactor's pressure can be far slower, and a surface far faster. The rates aren't checked against measurements, and an error of 10 kJ/mol changes one 8-fold at 300 °C. The methods share their entropies, whose error can be tenfold too, and isn't in the spread.", "200 °C": {"log10_of_the_rate_per_s": {"ωB97M-V": -8.2, "PBE0-D3(BJ)": -12.4, "r²SCAN-D4": -13.2, "ωB97M(2)": -11.3, "CCSD(T)": -10.3}, "spread_across_methods_in_powers_of_ten": 5.0, "in_ωB97M-V": {"set_by": "the products' parting", "ΔH_kJ_per_mol": 245, "log10_of_the_prefactor_of_exp(−ΔH/RT)_per_s": 18.8}}, "300 °C": {"log10_of_the_rate_per_s": {"ωB97M-V": -3.5, "PBE0-D3(BJ)": -6.9, "r²SCAN-D4": -7.7, "ωB97M(2)": -6.0, "CCSD(T)": -5.2}, "spread_across_methods_in_powers_of_ten": 4.1, "in_ωB97M-V": {"set_by": "the products' parting", "ΔH_kJ_per_mol": 244, "log10_of_the_prefactor_of_exp(−ΔH/RT)_per_s": 18.7}}, "400 °C": {"log10_of_the_rate_per_s": {"ωB97M-V": -0.2, "PBE0-D3(BJ)": -3.1, "r²SCAN-D4": -3.7, "ωB97M(2)": -2.4, "CCSD(T)": -1.6}, "spread_across_methods_in_powers_of_ten": 3.5, "in_ωB97M-V": {"set_by": "the products' parting", "ΔH_kJ_per_mol": 243, "log10_of_the_prefactor_of_exp(−ΔH/RT)_per_s": 18.7}}}, "species": [{"species": "W(CO)3", "name": "tricarbonyltungsten", "formula": "C3O3W", "spin": "singlet", "spins_tried": ["singlet", "triplet", "quintet"], "starts_relaxed": {"by the learned potential": 42, "by DFT, until clearly higher": 17}, "in_PBE0-D3(BJ)": {"bonds_to_the_centre": [{"ligand": "CO", "count": 3, "distances_Å": {"W–C": 1.894}, "bond_order": 1.44, "relaxed_force_constant_N_per_m": 423, "ligand's_intrinsic_charge_e": -0.08}], "angles_degrees": {"C–W–C": [87]}, "centre's_charge_e": {"intrinsic": 0.24, "Bader": 1.2}, "dipole_moment_D": 6.83, "highest_filled_level_eV": -6.44, "orbital_gap_eV": 3.53, "zero_point_energy_kJ_per_mol": 67.0, "entropy_at_298_K_J_per_mol_K": 353, "strongest_harmonic_infrared_bands_[cm⁻¹,km/mol]": [[106, 3], [454, 10], [536, 40], [1978, 2752], [2085, 402]], "atoms_Å": "W 0.000 0.000 0.000; C -0.454 1.220 1.375; O -0.752 1.958 2.215; C -1.012 -1.283 0.957; O -1.646 -2.051 1.545; C -1.628 0.501 -0.827; O -2.633 0.806 -1.313"}}, {"species": "W(CO)2", "name": "dicarbonyltungsten", "formula": "C2O2W", "spin": "triplet", "⟨S²⟩_in_ωB97M-V": 2.009, "spins_tried": ["singlet", "triplet", "quintet"], "electronic_energies_of_other_low_spins_over_this_one_kJ_per_mol": {"broken-symmetry singlet (a mixture of spins, with ⟨S²⟩ = 1.00 in ωB97M-V)": {"ωB97M-V": 25.6, "PBE0-D3(BJ)": 27.6, "r²SCAN-D4": 18.3, "ωB97M(2)": 27.3}}, "starts_relaxed": {"by the learned potential": 54, "by DFT, until clearly higher": 16}, "in_PBE0-D3(BJ)": {"bonds_to_the_centre": [{"ligand": "CO", "count": 2, "distances_Å": {"W–C": 1.888}, "bond_order": 1.5, "relaxed_force_constant_N_per_m": 410, "ligand's_intrinsic_charge_e": -0.1}], "angles_degrees": {"C–W–C": [76]}, "centre's_charge_e": {"intrinsic": 0.21, "Bader": 0.85}, "centre's_intrinsic_spin_population": 2.04, "dipole_moment_D": 5.88, "highest_filled_level_eV": -5.67, "orbital_gap_eV": 2.86, "zero_point_energy_kJ_per_mol": 42.4, "entropy_at_298_K_J_per_mol_K": 325, "strongest_harmonic_infrared_bands_[cm⁻¹,km/mol]": [[431, 4], [528, 40], [556, 8], [1915, 1457], [2037, 852]], "atoms_Å": "W 0.000 0.000 0.000; C -1.295 -0.024 1.374; O -2.107 0.002 2.201; C -0.993 1.584 -0.266; O -1.629 2.545 -0.393"}}, {"species": "CO", "name": "carbon monoxide", "formula": "CO", "smiles": "[C-]#[O+]", "spin": "singlet"}], "run_times": ["search over shapes, conformers and spins, with the learned potential OrbMol-v2, 3 runs (2 to 7 atoms): 11 to 44 s each on 4 vCPUs (Intel Xeon).", "PBE0-D3(BJ) relaxations and vibrations, in the DFT code, 3 runs (2 to 7 atoms): 6 to 6,934 s each on 4 vCPUs (AMD EPYC).", "single points in four functionals, with PBE0's charges and bond orders, in the DFT code, 4 runs (2 to 7 atoms): 9 to 385 s each on 4 vCPUs (AMD EPYC).", "PBE0 single points without and with spin–orbit coupling, in the DFT code, 3 runs (2 to 7 atoms): 3 to 55 s each on 4 vCPUs (AMD EPYC).", "CCSD(T) in a triple-zeta basis, and MP2 in a quadruple-zeta one, in the DFT code (7 atoms): 100 s on 16 vCPUs (AMD EPYC).", "CCSD(T) in a triple-zeta basis, and MP2 in a quadruple-zeta one, in the DFT code (5 atoms): 420 s on 8 vCPUs (AMD EPYC).", "CCSD(T) in a triple-zeta basis, and MP2 in a quadruple-zeta one, in the DFT code (2 atoms): 3 s on 4 vCPUs (AMD EPYC).", "PBE0-D3(BJ) single points of the two unrelaxed fragments, in the DFT code (5 atoms): 20 s on 4 vCPUs (AMD EPYC)."]}